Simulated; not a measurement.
{"formula": "Pt4AuIn", "space_group": "P2_1/m", "property": "electric field gradients and quadrupole couplings", "method": {"name": "r²SCAN", "program": "dft", "known_error": "These runs use's own PAW data, which differ from the ground state's."}, "notes": ["The gradients are for atoms at rest. Vzz is the tensor's principal value of largest size. A coupling is the size of eQVzz/h, for the isotope's tabulated quadrupole moment Q (Stone, IAEA, INDC(NDS)-0833, 2021). A site's number counts its element's sites in the structure's order.", "Spin–orbit coupling is left out, which can move the gradients at and beside Pt, Au and In. In our tests it moved some heavy elements' by next to nothing, and Bi's in Bi₂Se₃ by over half."], "caution": "Some of these results are doubtful; see the notes after them.", "values": {"sites": {"Pt1": {"Vzz_1e21_V_per_m2": 6.73, "asymmetry": 0.84}, "Pt2": {"Vzz_1e21_V_per_m2": -5.4, "asymmetry": 0.45}, "Pt3": {"Vzz_1e21_V_per_m2": 6.31, "asymmetry": 0.72}, "Au": {"Vzz_1e21_V_per_m2": -9.53, "asymmetry": 0.97, "isotope": "197Au", "quadrupole_coupling_size_MHz": 126, "highest_NQR_line_MHz": 72.3}, "In": {"Vzz_1e21_V_per_m2": -3.78, "asymmetry": 0.26, "isotope": "115In", "quadrupole_coupling_size_MHz": 70.5, "highest_NQR_line_MHz": 11.7}}}, "structure": {"cell": {"a": 4.867, "b": 5.711, "c": 7.027, "beta": 92.22}, "sites": [["Pt", "2a", 0, 0, 0], ["Pt", "2e", 0.4972, 0.25, 0.9995], ["Pt", "4f", 0.3256, 0.0006, 0.6725], ["Au", "2e", 0.8233, 0.25, 0.6635], ["In", "2e", 0.179, 0.25, 0.3342]], "relaxed_in": "r²SCAN", "starting_structure": "a calculated one from the Alexandria database"}, "ground_state": {"method": "r²SCAN", "program": "dft", "energy_above_hull_meV_per_atom": 51, "magnetic_order": "none"}, "notes_on_the_results": {"notes": ["By Löwdin's projections in the DFT code, Au's d orbitals hold 9.67 electrons, and dxy + dx²−y² − (dxz + dyz)/2 − dz² is 0.00, with z along the axis of Vzz. These counts move charge from anions to cations, so they compare only between sites with like neighbours, and to about 0.03 electron. A positive imbalance makes Vzz more positive, but uneven p orbitals, which aren't counted, often outweigh it.", "The gradient at Pt1, Pt2 and Pt3 is what is left of large parts that cancel.", "The gradient at Au is less sure than the known error says. Those of linear gold(I) were 11 to 38% too small, and those of square-planar gold(III) up to 1.9 mm/s off, most of all where the measured one is near zero.", "At Pt1, Pt2, Pt3 and In, a coarser mesh of k-points may change the gradient by up to a quarter, or by 0.04 × 10²¹ V/m² where it is small.", "We haven't compared a gradient at Pt1, Pt2 and Pt3 with measurement, so the known error doesn't cover it.", "Where the asymmetry is near 1, Vzz's sign and axis say little."]}, "run_times": {"this_property": ["r²SCAN single point with electric field gradients (12 atoms, 936 k-points): 39 s on 16 vCPUs (Intel Xeon).", "r²SCAN single point with electric field gradients on a coarser k-mesh as a check (12 atoms, 480 k-points): 2.4 min on 4 vCPUs (Intel Xeon).", "r²SCAN single point (12 atoms, 480 k-points): 34 s on 16 vCPUs (Intel Xeon).", "Together these used 29 vCPU-minutes."]}}